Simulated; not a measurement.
{"formula": "MgGe(PO4)2", "space_group": "C2/m", "property": "band gap", "method": {"name": "HSE06, without phonons or spin–orbit coupling, but for the values that name the coupling", "program": "dft"}, "notes": ["Coordinates of k are in the reciprocal axes of the conventional cell."], "structure": {"cell": {"a": 7.677, "b": 5.141, "c": 6.363, "beta": 91.11}, "sites": [["Mg", "2a", 0, 0, 0], ["Ge", "2c", 0, 0, 0.5], ["P", "4i", 0.3489, 0, 0.2656], ["O", "4i", 0.2349, 0, 0.4608], ["O", "4i", 0.2527, 0, 0.0609], ["O", "8j", 0.0312, 0.2522, 0.7204]], "relaxed_in": "r²SCAN", "starting_structure": "a calculated one, made by putting other elements into a structure from the Materials Project or the Crystallography Open Database and relaxing it with the learned potential PET-OMat"}, "values": {"band_gap_eV": 5.52, "gap_type": "indirect", "valence_top_at": "zone-boundary point k = (1, 0, 0)", "conduction_bottom_at": "Γ", "least_direct_gap_eV": 5.65, "least_direct_gap_at": "Γ", "band_gap_with_spin_orbit_eV": 5.52}, "ground_state": {"method": "r²SCAN", "program": "dft", "energy_above_hull_meV_per_atom": 29, "band_gap_eV": 4.32, "magnetic_order": "none"}, "notes_on_the_results": {"notes": ["Spin–orbit coupling doesn't change the gap in r²SCAN on this structure, and so is taken not to change HSE06's."], "on_the_method": {"known_error": "In our tests on crystals other than halides to which it gave 4 to 6 eV, HSE06 missed 14 measured band gaps by 0.4 eV on average, nearly always too narrow, and 28 edges of absorption by as much, either way."}}, "run_times": {"this_property": ["HSE06 single point with band energies (12 atoms, 48 k-points, bands at 3 k-points): 12 s on 16 vCPUs (AMD EPYC).", "r²SCAN+SOC single point with band energies (12 atoms, 75 k-points, with a search for the band edges over many further k-points): 10 s on 16 vCPUs (AMD EPYC).", "Together these used 5.9 vCPU-minutes.", "Of these, the runs added for a study of the band edges with spin–orbit coupling (methods run: r²SCAN+SOC) used 2.7 vCPU-minutes.", "A calculation may also rest on runs that weren't added for it."]}}